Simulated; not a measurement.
{"material": "amorphous Ge₀.₆Al₀.₄O₁.₃₁N₀.₃₃ on Si", "family": "amorphous insulators on silicon, germanium and other cubic channels", "design": {"channel": "Si", "host": "Ge", "guest": "Al", "share": 0.4, "nitrogen": 0.2}, "what": "one cell of amorphous Ge₀.₆Al₀.₄O₁.₃₁N₀.₃₃", "formula": "Al18Ge27N14O60", "method": "Quenched from the melt with the learned potential PET-MAD, which also gave the vibrations, and relaxed with its cell in r²SCAN (our DFT code). The gap with vibrations is from one snapshot, so its difference from the gap at rest is noisy. A gap is at Γ. It passes over one filled level for every 20 anions, and up to as many empty ones that are spread over fewer than ten atoms. The optical permittivity is from r²SCAN in VASP.", "check_against_measurements": {"summary": "This method failed its check, against internal photoemission from one group on 12 channels and photoemission from seven groups on silicon. Between channels, a change in the insulator's conduction edge over the channel's valence edge was 0.68 eV off (root mean square), where 0.5 was allowed and predicting no change gives 0.70. A change of insulator was 0.69 eV off for electrons, against 0.64, and 0.87 for holes, against 0.92. Without silica, both were about twice as far off as predicting no change. Against internal photoemission, the conduction edges of insulators other than silica lay 0.5 eV too low on silicon, on average, and 0.5 eV too high on germanium. Barriers for holes were 0.7 eV too high on average, and Al₂O₃'s and HfO₂'s on silicon 0.9 to 2.3 eV too high. Nine of the alloy channels weren't compared, SiGe among them. The channel's gap, which the barrier for electrons subtracts, is unchecked, as are the density, the permittivity and the bonds.", "properties": {}}, "caveats": ["By our own rule, a cell is partly crystallised if its cations' strongest Bragg peak is over half a perfect crystal's. Glassy ones have 0.15 to 0.4 of it, and some lie between.", "The hybrid's gaps of these glasses can miss those of real films by about 2 eV either way. Silica's is 9.9 eV against a measured 8.9 (Afanas'ev and Stesmans, 2000)."], "quench_ps": 15.0, "partly_crystallised": false, "density_g_cm3": 3.726, "optical_permittivity_zz": 3.006, "gap_ev": {"r2scan": 3.068, "hse06": 4.117, "dielectric_dependent_pbe0": 5.692, "dielectric_dependent_pbe0_with_vibrations": 5.3}, "cations": {"Al": {"anions_around": 4.5, "median_bond_angstrom": 1.818}, "Ge": {"anions_around": 4.111, "median_bond_angstrom": 1.796}}, "largest_force_left_ev_angstrom": 0.044, "structure_from_learned_potential": {"lattice_angstrom": [[11.785, 0.0, 0.0], [0.0, 11.785, 0.0], [0.0, 0.0, 11.785]], "sites_fractional": [["O", 0.3478, 0.5818, 0.9439], ["O", 0.0258, 0.3982, 0.9457], ["O", 0.8829, 0.8246, 0.2344], ["O", 0.8054, 0.9711, 0.0054], ["Al", 0.5206, 0.7967, 0.732], ["O", 0.5792, 0.5471, 0.5773], ["Ge", 0.1399, 0.9974, 0.6144], ["O", 0.9347, 0.1136, 0.8681], ["Al", 0.4534, 0.4969, 0.4954], ["N", 0.9654, 0.7963, 0.4888], ["O", 0.6654, 0.8265, 0.0567], ["O", 0.1054, 0.7824, 0.0774], ["Ge", 0.892, 0.6736, 0.8189], ["O", 0.3835, 0.8087, 0.3285], ["Al", 0.4862, 0.3064, 0.1846], ["O", 0.5882, 0.9361, 0.394], ["Al", 0.6314, 0.3366, 0.0052], ["Al", 0.4933, 0.5662, 0.9104], ["Al", 0.4838, 0.1291, 0.9471], ["Al", 0.0442, 0.819, 0.2042], ["Ge", 0.5178, 0.3311, 0.7933], ["O", 0.2631, 0.2502, 0.6598], ["Ge", 0.8877, 0.4511, 0.6854], ["Ge", 0.0702, 0.5864, 0.3509], ["O", 0.5134, 0.2041, 0.2846], ["Al", 0.8391, 0.6889, 0.3052], ["Ge", 0.076, 0.1327, 0.174], ["O", 0.164, 0.4442, 0.7471], ["Al", 0.8847, 0.4038, 0.9214], ["O", 0.2088, 0.4054, 0.084], ["O", 0.2301, 0.2857, 0.4106], ["Ge", 0.5308, 0.225, 0.4266], ["O", 0.3807, 0.3907, 0.2406], ["N", 0.254, 0.8131, 0.8881], ["O", 0.5465, 0.4252, 0.9093], ["O", 0.7785, 0.122, 0.6924], ["Ge", 0.8718, 0.4318, 0.4289], ["Al", 0.7515, 0.8626, 0.9194], ["N", 0.8236, 0.6999, 0.6762], ["O", 0.8264, 0.7339, 0.9321], ["O", 0.8554, 0.5241, 0.823], ["O", 0.0143, 0.6726, 0.2462], ["Ge", 0.1196, 0.801, 0.4593], ["Ge", 0.2797, 0.1994, 0.516], ["N", 0.721, 0.0369, 0.2129], ["O", 0.6312, 0.3243, 0.69], ["O", 0.5508, 0.3723, 0.4639], ["N", 0.7973, 0.4284, 0.5636], ["O", 0.1584, 0.6563, 0.4478], ["O", 0.2936, 0.6081, 0.2299], ["O", 0.2479, 0.6468, 0.7115], ["Al", 0.286, 0.4061, 0.6709], ["Ge", 0.2641, 0.4684, 0.2025], ["O", 0.7922, 0.4028, 0.3044], ["O", 0.5041, 0.2424, 0.0481], ["O", 0.2218, 0.0375, 0.7405], ["O", 0.4801, 0.6187, 0.4117], ["O", 0.0279, 0.2412, 0.2581], ["N", 0.9863, 0.011, 0.625], ["O", 0.9918, 0.3541, 0.4553], ["Ge", 0.7376, 0.8293, 0.6782], ["Ge", 0.4644, 0.9279, 0.309], ["Ge", 0.2211, 0.0075, 0.3516], ["N", 0.9199, 0.5807, 0.4107], ["Ge", 0.7486, 0.4499, 0.1687], ["O", 0.239, 0.276, 0.8866], ["Al", 0.7407, 0.2405, 0.7642], ["O", 0.6042, 0.4004, 0.1531], ["O", 0.4193, 0.9009, 0.7366], ["O", 0.7291, 0.6951, 0.4103], ["O", 0.1813, 0.8557, 0.5845], ["O", 0.6615, 0.1587, 0.4534], ["O", 0.1344, 0.4594, 0.2993], ["N", 0.987, 0.0087, 0.1439], ["O", 0.4983, 0.9547, 0.1676], ["O", 0.6521, 0.2455, 0.8834], ["Ge", 0.8636, 0.9778, 0.2311], ["Ge", 0.6391, 0.6861, 0.1042], ["Ge", 0.1144, 0.5812, 0.7368], ["Ge", 0.1027, 0.7973, 0.9331], ["N", 0.9982, 0.552, 0.6346], ["O", 0.611, 0.6141, 0.9829], ["Al", 0.6059, 0.6734, 0.4896], ["Ge", 0.6969, 0.0374, 0.3723], ["O", 0.3683, 0.0251, 0.3649], ["Al", 0.4158, 0.6733, 0.2851], ["O", 0.5839, 0.0256, 0.9728], ["Al", 0.2914, 0.1751, 0.7973], ["O", 0.428, 0.185, 0.5241], ["N", 0.1905, 0.0756, 0.4932], ["O", 0.7579, 0.6106, 0.1826], ["Al", 0.0973, 0.3183, 0.3605], ["Ge", 0.3117, 0.9396, 0.8272], ["O", 0.2066, 0.0914, 0.2298], ["Al", 0.9467, 0.0153, 0.9828], ["O", 0.5978, 0.7743, 0.6051], ["N", 0.8536, 0.0138, 0.3849], ["Ge", 0.8918, 0.0441, 0.7459], ["O", 0.4192, 0.4223, 0.7358], ["O", 0.3447, 0.0598, 0.9105], ["O", 0.3222, 0.4593, 0.5384], ["O", 0.0364, 0.9239, 0.9053], ["Ge", 0.1405, 0.3177, 0.9848], ["O", 0.7631, 0.9217, 0.5657], ["O", 0.8638, 0.3303, 0.7798], ["O", 0.646, 0.8335, 0.8043], ["Ge", 0.3173, 0.6806, 0.8388], ["N", 0.1302, 0.8832, 0.3305], ["Ge", 0.6329, 0.9739, 0.102], ["Al", 0.6466, 0.4163, 0.5737], ["O", 0.4662, 0.6752, 0.7978], ["O", 0.8313, 0.9092, 0.7835], ["O", 0.0935, 0.1842, 0.0363], ["Ge", 0.901, 0.9393, 0.5113], ["O", 0.5318, 0.6845, 0.1977], ["N", 0.0461, 0.6791, 0.8401], ["N", 0.7813, 0.3891, 0.0334], ["O", 0.4483, 0.1999, 0.8117], ["Ge", 0.9156, 0.6642, 0.5543]]}, "structure_after_r2scan": {"lattice_angstrom": [[11.717, -0.199, -0.25], [-0.199, 12.014, -0.18], [-0.25, -0.18, 11.416]], "sites_fractional": [["O", 0.3484, 0.59, 0.939], ["O", 0.0271, 0.3893, 0.9824], ["O", 0.877, 0.8214, 0.2193], ["O", 0.8347, 0.9724, 0.0188], ["Al", 0.5195, 0.8037, 0.7278], ["O", 0.576, 0.5323, 0.5683], ["Ge", 0.1344, 0.0025, 0.617], ["O", 0.9431, 0.1191, 0.8665], ["Al", 0.4544, 0.4726, 0.4499], ["N", 0.9551, 0.7887, 0.4748], ["O", 0.6646, 0.8339, 0.0516], ["O", 0.1127, 0.7881, 0.0807], ["Ge", 0.8972, 0.6807, 0.8255], ["O", 0.3763, 0.7895, 0.3308], ["Al", 0.484, 0.3136, 0.1907], ["O", 0.5954, 0.9096, 0.3799], ["Al", 0.629, 0.3397, 0.0079], ["Al", 0.4867, 0.5612, 0.8887], ["Al", 0.5061, 0.1447, 0.9348], ["Al", 0.0421, 0.8331, 0.2015], ["Ge", 0.5056, 0.3455, 0.7814], ["O", 0.2626, 0.2662, 0.6629], ["Ge", 0.8876, 0.4562, 0.6936], ["Ge", 0.0699, 0.5882, 0.3473], ["O", 0.4935, 0.1967, 0.2731], ["Al", 0.8582, 0.6932, 0.3021], ["Ge", 0.0831, 0.1209, 0.1928], ["O", 0.1601, 0.4596, 0.7351], ["Al", 0.8884, 0.4099, 0.9359], ["O", 0.2336, 0.3506, 0.1153], ["O", 0.224, 0.2849, 0.4072], ["Ge", 0.5241, 0.2071, 0.4203], ["O", 0.398, 0.4045, 0.2826], ["N", 0.2681, 0.8258, 0.8928], ["O", 0.5536, 0.4258, 0.9059], ["O", 0.7725, 0.1261, 0.6932], ["Ge", 0.872, 0.4307, 0.4307], ["Al", 0.7617, 0.8711, 0.9254], ["N", 0.8204, 0.7038, 0.6829], ["O", 0.8325, 0.7443, 0.9394], ["O", 0.8714, 0.5302, 0.838], ["O", 0.0141, 0.6822, 0.247], ["Ge", 0.114, 0.7986, 0.4636], ["Ge", 0.2763, 0.207, 0.5193], ["N", 0.7072, 0.0308, 0.203], ["O", 0.6249, 0.3253, 0.6919], ["O", 0.5577, 0.3545, 0.4489], ["N", 0.7961, 0.4265, 0.5656], ["O", 0.1602, 0.6594, 0.4522], ["O", 0.2963, 0.5927, 0.2146], ["O", 0.2461, 0.6596, 0.7039], ["Al", 0.2828, 0.423, 0.6625], ["Ge", 0.2675, 0.4534, 0.2221], ["O", 0.7797, 0.3976, 0.3078], ["O", 0.5023, 0.2517, 0.0482], ["O", 0.2247, 0.0448, 0.743], ["O", 0.4951, 0.6046, 0.3901], ["O", 0.0239, 0.2346, 0.2565], ["N", 0.9811, 0.0126, 0.6197], ["O", 0.989, 0.3523, 0.4604], ["Ge", 0.7382, 0.8295, 0.6801], ["Ge", 0.4582, 0.9069, 0.3114], ["Ge", 0.2292, 0.0019, 0.363], ["N", 0.9229, 0.5713, 0.3974], ["Ge", 0.7426, 0.4605, 0.1752], ["O", 0.2189, 0.2723, 0.8868], ["Al", 0.734, 0.2404, 0.7714], ["O", 0.5959, 0.4129, 0.1564], ["O", 0.4238, 0.9094, 0.7323], ["O", 0.7506, 0.6775, 0.4409], ["O", 0.1711, 0.8618, 0.5955], ["O", 0.6487, 0.1362, 0.4498], ["O", 0.1308, 0.4586, 0.3002], ["N", 0.0008, 0.9949, 0.1567], ["O", 0.4696, 0.9403, 0.1628], ["O", 0.6485, 0.2312, 0.8943], ["Ge", 0.851, 0.9697, 0.1975], ["Ge", 0.6395, 0.692, 0.0934], ["Ge", 0.1115, 0.5951, 0.7282], ["Ge", 0.1163, 0.8105, 0.9342], ["N", 0.9845, 0.5612, 0.6318], ["O", 0.6091, 0.6165, 0.9684], ["Al", 0.6077, 0.6576, 0.495], ["Ge", 0.6961, 0.0223, 0.3648], ["O", 0.379, 0.0061, 0.3832], ["Al", 0.4198, 0.6659, 0.2714], ["O", 0.5782, 0.0238, 0.9676], ["Al", 0.2885, 0.1818, 0.8007], ["O", 0.425, 0.1916, 0.5278], ["N", 0.1932, 0.078, 0.4985], ["O", 0.7526, 0.6174, 0.1875], ["Al", 0.0897, 0.32, 0.363], ["Ge", 0.3223, 0.9504, 0.828], ["O", 0.22, 0.0908, 0.2434], ["Al", 0.9775, 0.0295, 0.9842], ["O", 0.5948, 0.7679, 0.6015], ["N", 0.8497, 0.0026, 0.3707], ["Ge", 0.8887, 0.05, 0.7411], ["O", 0.4123, 0.4507, 0.7504], ["O", 0.3586, 0.0748, 0.909], ["O", 0.334, 0.453, 0.527], ["O", 0.0597, 0.9374, 0.9035], ["Ge", 0.1348, 0.2975, 0.0007], ["O", 0.7624, 0.9161, 0.5628], ["O", 0.8559, 0.3377, 0.7907], ["O", 0.6483, 0.8415, 0.8061], ["Ge", 0.3205, 0.6934, 0.8389], ["N", 0.1319, 0.883, 0.3385], ["Ge", 0.6009, 0.9664, 0.1019], ["Al", 0.645, 0.409, 0.5684], ["O", 0.4644, 0.6845, 0.791], ["O", 0.8346, 0.9178, 0.7878], ["O", 0.0867, 0.1609, 0.0426], ["Ge", 0.897, 0.9323, 0.4995], ["O", 0.5306, 0.703, 0.1846], ["N", 0.053, 0.6916, 0.8398], ["N", 0.7782, 0.3975, 0.0399], ["O", 0.4423, 0.2162, 0.8031], ["Ge", 0.8876, 0.6639, 0.5437]]}, "run_times": ["r²SCAN and HSE06 on the channel's crystal in our DFT code (8 atoms): 26 s on 16 vCPUs (Intel Xeon).", "melt, quench and vibrations of the glass with PET-MAD, 6 runs (119 atoms): 2,184 to 2,567 s each on 4 vCPUs (AMD EPYC).", "r²SCAN relaxation of the glass in our DFT code, 6 runs (119 atoms): 237 to 521 s each on 16 vCPUs (Intel Xeon).", "levels of the glass in our DFT code, once with HSE06 and twice with dielectric-dependent PBE0, 6 runs (119 atoms): 256 to 928 s each on 16 vCPUs (AMD EPYC, Intel Xeon).", "melt and quench of the insulator on the channel with PET-MAD, 10 runs (234 atoms): 526 to 2,603 s each on 16 vCPUs (AMD EPYC, Intel Xeon).", "r²SCAN relaxation of the stack in our DFT code, 10 runs (234 atoms): 200 to 549 s each on 16 vCPUs (AMD EPYC, Intel Xeon)."]}